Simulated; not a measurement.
{"formula": "Rb2Se2", "space_group": "P-62m", "property": "phonon spectrum", "method": {"name": "harmonic phonons by finite displacements in r²SCAN+rVV10", "program": "The DFT code for the forces and phonopy 4.13 for the interpolation, with our own scripts for the force constants and sums", "known_error": "In our tests of r²SCAN on insulators without moments, the highest optical frequency at Γ, without any longitudinal shift, was typically 1.3% from the measured one (91 crystals) and the entropy at 298 K 1.2% (62), with nine in ten within about 6 and 4%, but one soft polar mode was 30% too low."}, "notes": ["The force constants are from frozen waves at 4 distinct wavevectors, on a superlattice that is at least 12 Å across.", "The LO–TO splitting is from Born charges and ε∞ found by perturbation theory with r²SCAN.", "The sums over the modes are given whether or not the crystal survives to each temperature, and leave out anharmonicity and thermal expansion.", "An instability between the calculated wavevectors could be missed, as could a weak one to a uniform strain.", "The Debye temperature is that of a Debye spectrum with the same mean frequency, and can lie far from the usual one, which rests on the sound waves.", "The dispersion's lines are in the reciprocal axes of the conventional cell, and run from Γ up to the wave that doubles the primitive cell. A point with * is interpolated, which is least sure for the lowest branches, and can make a real mode imaginary. At ζ = 0 the longitudinal modes have their shift for that direction.", "The remaining notes are on the crystal's structure and ground state.", "A real form can lie above another if it is made at high pressure or temperature. DFT can also misrank two forms, as r²SCAN puts rutile above anatase, and hcp Co above bcc.", "The gap in r²SCAN+rVV10 is typically 20 to 30% too narrow, by our tests."], "values": {"has_imaginary_modes": false, "highest_frequency_cm-1": 272, "optical_frequencies_at_gamma_cm-1": [40, 40, 51, 51, 55, 56, 62, 62, 66, 66, 72, 72, 72, 73, 76, 79, 79, 82, 86, 86, 93, 93, 98, 98, 99, 99, 109, 109, 112, 112, 257, 257, 268], "frequencies_at_zone_boundary_cm-1": {"L": [30, 34, 41, 42, 44, 49, 50, 54, 55, 55, 57, 57, 69, 72, 74, 75, 80, 80, 80, 86, 86, 98, 99, 102, 103, 104, 105, 105, 108, 108, 109, 110, 112, 260, 261, 272], "M": [30, 30, 31, 33, 33, 34, 50, 54, 54, 55, 60, 62, 69, 69, 72, 75, 76, 76, 78, 78, 79, 79, 81, 91, 94, 95, 97, 103, 110, 113, 114, 123, 125, 257, 257, 268], "A": [41, 41, 47, 47, 51, 51, 53, 54, 54, 54, 54, 61, 61, 63, 63, 77, 78, 85, 87, 87, 91, 93, 93, 94, 100, 101, 101, 108, 108, 111, 111, 113, 113, 260, 261, 272]}, "dispersion_cm-1": {"(ζ, 0, 0)": {"ζ = 0": [0, 0, 0, 40, 40, 51, 51, 55, 56, 62, 62, 66, 66, 72, 73, 73, 73, 76, 79, 80, 82, 86, 86, 93, 93, 98, 98, 99, 99, 109, 110, 112, 137, 257, 257, 268], "ζ = 1/4*": [14, 17, 29, 37, 40, 46, 47, 49, 54, 58, 61, 66, 67, 71, 72, 74, 76, 76, 78, 80, 80, 82, 87, 88, 94, 95, 96, 102, 109, 111, 112, 113, 133, 257, 257, 268], "ζ = 1/2": [30, 30, 31, 33, 33, 34, 50, 54, 54, 55, 60, 62, 69, 69, 72, 75, 76, 76, 78, 78, 79, 79, 81, 91, 94, 95, 97, 103, 110, 113, 114, 123, 125, 257, 257, 268]}, "(ζ, ζ, 0)": {"ζ = 0": [0, 0, 0, 40, 40, 51, 51, 55, 56, 62, 62, 66, 66, 72, 73, 73, 73, 76, 79, 80, 82, 86, 86, 93, 93, 98, 98, 99, 99, 109, 110, 112, 137, 257, 257, 268], "ζ = 1/3*": [27, 27, 27, 32, 34, 34, 51, 51, 56, 65, 65, 66, 69, 69, 72, 72, 73, 73, 75, 75, 77, 81, 82, 82, 94, 94, 96, 112, 112, 114, 119, 119, 121, 257, 257, 268], "ζ = 1/2": [30, 30, 31, 33, 33, 34, 50, 54, 54, 55, 60, 62, 69, 69, 72, 75, 76, 76, 78, 78, 79, 79, 81, 91, 94, 95, 97, 103, 110, 113, 114, 123, 125, 257, 257, 268]}, "(0, 0, ζ)": {"ζ = 0": [0, 0, 0, 40, 40, 51, 51, 55, 56, 62, 62, 66, 66, 72, 73, 73, 73, 79, 79, 80, 86, 86, 93, 93, 98, 98, 99, 99, 101, 109, 109, 112, 112, 257, 257, 268], "ζ = 1/4*": [24, 24, 31, 46, 46, 52, 52, 54, 59, 59, 61, 62, 62, 65, 65, 75, 78, 79, 87, 87, 91, 91, 93, 93, 95, 95, 102, 106, 106, 110, 110, 112, 112, 259, 259, 270], "ζ = 1/2": [41, 41, 47, 47, 51, 51, 53, 54, 54, 54, 54, 61, 61, 63, 63, 77, 78, 85, 87, 87, 91, 93, 93, 94, 100, 101, 101, 108, 108, 111, 111, 113, 113, 260, 261, 272]}}, "density_of_states": {"bin_width_cm-1": 20, "percent_of_modes": [1, 10, 19, 20, 21, 19, 1, 0, 0, 0, 0, 0, 4, 4]}, "mean_frequency_cm-1": 91, "mean_frequency_by_element_cm-1": {"Rb": 75, "Se": 107}, "debye_temperature_of_the_mean_frequency_K": 174, "widest_gap_cm-1": 120, "branch_groups": [{"branches": 33, "range_cm-1": [0, 137], "kinetic_energy_percent": {"Rb": 55, "Se": 45}}, {"branches": 2, "range_cm-1": [257, 261], "kinetic_energy_percent": {"Se": 100}}, {"branches": 1, "range_cm-1": [268, 272], "kinetic_energy_percent": {"Se": 100}}], "zero_point_energy_meV_per_atom": 16.9, "vibrational_free_energy_meV_per_atom": {"50 K": 15, "100 K": 5, "200 K": -29, "298 K": -75, "600 K": -260, "1000 K": -566}, "vibrational_entropy_J_per_K_mol_atoms": {"50 K": 11.2, "100 K": 24.3, "200 K": 40.0, "298 K": 49.7, "600 K": 66.9, "1000 K": 79.6}, "isochoric_heat_capacity_J_per_K_mol_atoms": {"50 K": 15.6, "100 K": 21.3, "200 K": 23.8, "298 K": 24.4, "600 K": 24.8, "1000 K": 24.9}, "isochoric_specific_heat_at_298_K_J_per_g_K": 0.297, "mean_on_site_force_constant_N_per_m": {"Rb": 32, "Se": 78}, "rms_displacement_along_one_axis_at_298_K_Å": {"Rb": 0.166, "Se": 0.163}, "rms_displacement_along_one_axis_at_0_K_Å": {"Rb": 0.056, "Se": 0.055}, "rms_displacement_by_axis_at_298_K_Å": {"Rb": {"c": 0.18, "perpendicular to c": 0.158}, "Se": {"c": 0.152, "perpendicular to c": 0.168}}}, "structure": {"cell": {"a": 9.272, "c": 6.145}, "sites": [["Rb", "3f", 0.3134, 0, 0], ["Rb", "3g", 0.6479, 0, 0.5], ["Se", "2e", 0, 0, 0.3045], ["Se", "4h", "1/3", "2/3", 0.1969]], "relaxed_in": "r²SCAN+rVV10", "starting_structure": "a calculated one from the Materials Project"}, "ground_state": {"method": "r²SCAN+rVV10", "program": "dft", "energy_above_hull_meV_per_atom": 14, "magnetic_order": "none"}, "notes_on_the_results": {"notes": ["The optical frequencies at Γ are without the shift of the longitudinal modes, which takes none above the highest.", "The zone's boundary is listed only where a wave doubles the cell. The softest mode there has 54% of its kinetic energy on Rb and 46% on Se.", "The remaining notes are on the crystal's structure and ground state.", "The crystal lies 14 meV per atom above another structure of this formula, one built by analogy with a form of RbTe, in space group Pbam."]}, "run_times": {"this_property": ["r²SCAN+rVV10 single point (12 atoms, 72 k-points): 26 s on 4 vCPUs (AMD EPYC).", "r²SCAN+rVV10 single point, 33 runs: from 11 s (12 atoms, 72 k-points) to 35 s (24 atoms, 36 k-points) on 16 vCPUs (AMD EPYC), summing to 14 min.", "r²SCAN DFPT permittivity and Born charges with their ground state (12 atoms, 80 k-points, further k-points of its own for the field's response): 41 s on 16 vCPUs (AMD EPYC).", "phonopy, phonon spectrum and thermal properties from given force constants (12 atoms): 2 s on 4 vCPUs (AMD EPYC).", "phonopy, phonon density of states from given force constants (12 atoms): 2 s on 4 vCPUs (AMD EPYC).", "phonopy, phonon dispersion from given force constants (12 atoms): 2 s on 4 vCPUs (AMD EPYC).", "Together these used 3.9 vCPU-hours."]}}